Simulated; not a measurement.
{"film": "amorphous In–Ga–Zn oxide (In:Ga:Zn = 10:1:1)", "defect": "none", "method": "Plane-wave PAW DFT in VASP 6.6.1, with the potentials In_d, Ga_d_GW, Zn, O and H, at 450 eV, in a periodic amorphous cell of about 72 metal atoms, made self-consistent at the one k-point (¼, ¼, ¼). Each run begins with a rough one in PBEsol, which in a charged cell gives a BRMIX warning, as it starts from neutral atoms. Every run is a single point at a structure that r²SCAN relaxed in our DFT code, in a cell that a learned potential had quenched. r²SCAN and LAK are meta-GGAs, and HSE06 is a screened hybrid. A quadrupole coupling, as NMR sees it, is C_Q = eQV_zz/h, where V_zz is the largest principal value in size of the electric field gradient at the nucleus, with the atoms at rest and no spin. η is that tensor's asymmetry, from 0 to 1, and near 1 the sign of C_Q means little. Q is 2.85783 for ²H, −25.58 for ¹⁷O, 772 for ¹¹⁵In, 107 for ⁷¹Ga and 122 for ⁶⁷Zn, in mb (Pyykkö, Mol. Phys. 116, 1328, 2018), the last good to 8%. The cores are frozen, so their polarisation is left out. Semicore r²SCAN frees the s and p shells under the metals' d shells, with their _sv_GW potentials at 520 eV. In, Ga and Zn count as bonded to O within 2.65, 2.35 and 2.5 Å, and to H within 2.45, 2.2 and 2.25, and H to O within 1.3.", "film's_making": "The film is modelled by 7 cubic, periodic and stoichiometric cells of 177 atoms, with no surface and no hydrogen of their own. A learned potential cooled each from a melt, at 30 K/ps from 1,900 to 700 K, at no pressure. Most compositions were cooled more slowly, but those like this one then tend to crystallise. 1 more of this film's cells was dropped for beginning to crystallise. r²SCAN relaxed the cells to zero pressure, though a cube keeps a shear stress of about 1 GPa, and aged them: it put a vacancy (neutral, and +2) or a proton at each O, or a hydride beside each metal atom, relaxed, undid that and relaxed again, and kept any form that was over 0.04 eV lower with no O–O or metal–metal bond. A wider search can still find lower ones. A sputtered or ALD film isn't made so, and its structure may differ.", "known_errors": "Against PySCF's r²SCAN with all electrons in 11 small molecules, the gradients at In, Ga and Zn were on average 10 to 12% too small with the usual potentials, and 2 to 4% with semicore ones, which free the next s and p shells. With either they were about 4% too small at O, and 3% too large at H. In four cells of amorphous InGaZnO₄, semicore potentials raised In's by 10%, Ga's by 9% and Zn's by 4%. No value here is corrected for that. In five defects' cells with the usual potentials, a cutoff of 600 eV or four k-points moved an element's in r²SCAN by under 1% on average. No larger cell was tried, and no second code has repeated a film.", "lab_check": "Against seven measured couplings of Zn, Ga and O in crystalline oxides and hydroxides, r²SCAN's median miss was 20%, which misses our bar of 15%, LAK's 20% and HSE06's 18%. r²SCAN's were 20 to 26% too small at three Ga, 43% at the one Zn, and up to 17% too large at three O. With semicore potentials, which we tried afterwards, its median miss was 18%. We found none at In or H, or in a film.", "series": "Quadrupole couplings: perfect cells of amorphous In–Ga–Zn oxide (In:Ga:Zn = 10:1:1)", "cell": {"name": "cell 4", "atoms": "In60 Ga6 Zn6 O105", "side_Å": 13.36, "film's_density_g/cm³": 6.57}, "¹¹⁵In": {"columns": "the atom (and its neighbours), its shortest and longest bonds in Å, C_Q in MHz in r²SCAN, LAK, HSE06 and semicore r²SCAN, and η in r²SCAN", "rows": ["0 (6 O) 2.18 2.30 190 186 200 213 0.25", "1 (6 O) 2.12 2.42 172 171 179 193 0.70", "2 (6 O) 2.14 2.27 164 162 174 184 0.56", "3 (5 O) 2.04 2.30 -340 -337 -361 -365 0.50", "4 (6 O) 2.14 2.25 145 143 152 144 0.40", "5 (6 O) 2.10 2.52 236 233 249 246 0.73", "6 (7 O) 2.13 2.63 171 170 178 187 0.54", "7 (6 O) 2.12 2.32 -94 -93 -101 -105 0.60", "8 (6 O) 2.05 2.43 -338 -337 -355 -353 0.41", "9 (6 O) 2.09 2.31 -221 -219 -233 -238 0.83", "10 (5 O) 2.08 2.21 -224 -222 -237 242 0.94", "11 (5 O) 2.04 2.25 390 387 408 426 0.29", "12 (5 O) 2.08 2.19 191 188 200 224 0.94", "13 (6 O) 2.10 2.29 -141 -140 -148 -139 0.43", "14 (6 O) 2.01 2.56 323 321 338 344 0.89", "15 (5 O) 2.12 2.28 96 92 98 112 0.68", "16 (5 O) 2.03 2.20 -190 -188 -202 -213 0.77", "17 (5 O) 2.07 2.29 -273 -270 -290 -285 0.36", "18 (5 O) 2.04 2.33 174 172 186 178 0.62", "19 (5 O) 2.09 2.23 131 131 138 155 0.96", "20 (5 O) 2.04 2.22 142 141 148 -160 0.99", "21 (5 O) 2.04 2.38 -308 -307 -329 -336 0.73", "22 (5 O) 2.04 2.23 297 293 310 314 0.14", "23 (5 O) 2.02 2.26 -370 -368 -390 -383 0.49", "24 (5 O) 2.11 2.21 -247 245 -262 270 0.99", "25 (6 O) 2.05 2.36 183 183 192 194 0.72", "26 (6 O) 2.05 2.49 -203 -201 -215 -215 0.74", "27 (5 O) 2.07 2.31 -162 -161 -169 -175 0.82", "28 (5 O) 2.08 2.17 189 188 196 210 0.79", "29 (5 O) 2.03 2.23 82 81 89 85 0.78", "30 (5 O) 2.10 2.23 -152 -150 -160 -168 0.61", "31 (6 O) 2.10 2.22 146 145 155 152 0.80", "32 (6 O) 2.04 2.40 -169 -168 -180 -175 0.99", "33 (5 O) 2.05 2.15 197 195 207 211 0.34", "34 (6 O) 2.09 2.28 187 186 195 192 0.63", "35 (6 O) 2.08 2.38 152 -151 163 164 0.99", "36 (5 O) 2.08 2.23 -181 -178 -193 -212 0.70", "37 (5 O) 2.10 2.32 -115 -113 -120 -127 0.11", "38 (6 O) 2.17 2.29 160 157 170 186 0.76", "39 (6 O) 2.10 2.36 -237 -235 -250 -259 0.37", "40 (5 O) 2.08 2.19 202 202 212 223 0.53", "41 (5 O) 2.14 2.21 180 177 191 201 0.84", "42 (5 O) 1.99 2.26 -262 -258 -279 -272 0.12", "43 (5 O) 2.04 2.43 237 234 250 257 0.74", "44 (4 O) 2.01 2.10 333 329 349 370 0.31", "45 (6 O) 2.17 2.45 -141 -138 -149 -149 0.74", "46 (6 O) 2.11 2.41 214 213 226 226 0.89", "47 (6 O) 2.12 2.26 -114 -113 -117 -123 0.76", "48 (6 O) 2.17 2.25 154 152 162 181 0.63", "49 (6 O) 2.08 2.30 134 133 140 140 1.00", "50 (6 O) 2.10 2.27 140 139 147 151 0.68", "51 (6 O) 2.12 2.40 -189 -187 -198 -201 0.88", "52 (6 O) 2.08 2.35 -226 -223 -239 -246 0.88", "53 (5 O) 2.09 2.25 345 341 363 380 0.50", "54 (5 O) 2.05 2.23 112 112 120 141 0.58", "55 (6 O) 2.12 2.36 -160 -159 -169 -176 0.95", "56 (6 O) 2.13 2.40 202 201 209 223 0.28", "57 (5 O) 2.08 2.23 273 268 287 310 0.46", "58 (6 O) 2.08 2.39 277 274 292 302 0.67", "59 (4 O) 2.01 2.06 88 84 92 92 0.91"], "mean_size_of_C_Q_MHz": {"all": {"r²SCAN": 201, "LAK": 199, "HSE06": 212, "semicore r²SCAN": 218}, "the 28 with 5 O": {"r²SCAN": 217, "LAK": 214, "HSE06": 229, "semicore r²SCAN": 237}, "the 29 with 6 O": {"r²SCAN": 187, "LAK": 185, "HSE06": 196, "semicore r²SCAN": 200}}}, "⁷¹Ga": {"columns": "the atom (and its neighbours), its shortest and longest bonds in Å, C_Q in MHz in r²SCAN, LAK, HSE06 and semicore r²SCAN, and η in r²SCAN", "rows": ["60 (4 O) 1.80 1.88 18.9 19.0 19.8 20.7 0.88", "61 (4 O) 1.80 1.88 -13.9 -14.1 -14.7 -14.9 0.83", "62 (5 O) 1.85 2.09 11.3 11.6 11.7 11.7 0.61", "63 (4 O) 1.81 1.88 14.4 14.3 15.0 16.1 0.88", "64 (4 O) 1.81 1.87 8.1 8.2 8.6 9.3 0.68", "65 (4 O) 1.83 1.88 -9.6 -9.6 -10.1 -10.8 0.54"], "mean_size_of_C_Q_MHz": {"all": {"r²SCAN": 12.7, "LAK": 12.8, "HSE06": 13.3, "semicore r²SCAN": 13.9}, "the 5 with 4 O": {"r²SCAN": 13.0, "LAK": 13.0, "HSE06": 13.6, "semicore r²SCAN": 14.4}}}, "⁶⁷Zn": {"columns": "the atom (and its neighbours), its shortest and longest bonds in Å, C_Q in MHz in r²SCAN, LAK, HSE06 and semicore r²SCAN, and η in r²SCAN", "rows": ["66 (4 O) 1.92 2.06 17.2 17.6 17.7 17.5 0.56", "67 (4 O) 1.91 2.04 -16.7 -17.0 -17.4 -17.4 0.99", "68 (5 O) 1.99 2.18 -19.0 -19.4 -19.6 -20.2 0.95", "69 (4 O) 1.93 2.01 25.8 26.2 26.3 26.6 0.52", "70 (5 O) 1.99 2.09 20.4 20.9 20.3 21.6 0.61", "71 (4 O) 1.89 2.04 -18.8 -19.1 -19.6 -19.7 0.66"], "mean_size_of_C_Q_MHz": {"all": {"r²SCAN": 19.6, "LAK": 20.0, "HSE06": 20.1, "semicore r²SCAN": 20.5}, "the 4 with 4 O": {"r²SCAN": 19.6, "LAK": 20.0, "HSE06": 20.2, "semicore r²SCAN": 20.3}}}, "¹⁷O": {"columns": "the atom (and its neighbours), its shortest and longest bonds in Å, C_Q in MHz in r²SCAN, LAK, HSE06 and semicore r²SCAN, and η in r²SCAN", "rows": ["72 (In4) 2.13 2.38 -2.92 -2.85 -3.00 -2.89 0.97", "73 (In3) 2.10 2.12 4.87 4.45 5.18 4.85 0.09", "74 (In4) 2.11 2.36 2.66 2.51 2.75 2.64 0.41", "75 (In3Zn) 2.04 2.26 1.68 1.56 1.86 1.67 0.73", "76 (In4) 2.12 2.30 2.45 2.33 -2.54 2.41 0.99", "77 (In3) 2.04 2.09 2.06 -1.90 2.25 2.05 0.95", "78 (In4) 2.17 2.27 2.96 2.88 3.02 2.94 0.64", "79 (In3) 2.05 2.08 5.01 4.57 5.31 4.99 0.10", "80 (In4) 2.11 2.35 3.43 3.12 3.69 3.43 0.29", "81 (In4) 2.15 2.21 -1.05 -0.93 -1.16 -1.05 0.92", "82 (In4) 2.11 2.26 1.00 0.90 1.08 0.99 0.12", "83 (In3) 2.08 2.17 4.32 3.95 4.55 4.31 0.39", "84 (In2Ga) 1.84 2.08 5.89 5.40 6.15 5.86 0.31", "85 (In4) 2.12 2.34 2.40 2.33 2.45 2.39 0.83", "86 (In3) 2.09 2.30 5.03 4.71 5.31 5.03 0.69", "87 (InGaZn) 1.86 2.07 5.56 5.23 5.72 5.54 0.29", "88 (In3Ga) 1.85 2.42 -2.36 -2.25 -2.45 -2.36 0.70", "89 (In3Zn) 1.89 2.21 -0.56 -0.50 -0.58 -0.56 0.50", "90 (In4) 2.21 2.30 1.41 1.35 1.49 1.41 0.92", "91 (In4) 2.17 2.30 2.24 2.01 2.42 2.24 0.73", "92 (In4) 2.14 2.23 1.35 1.21 1.47 1.34 0.70", "93 (In4) 2.08 2.40 1.44 1.43 1.46 1.42 0.75", "94 (In2GaZn) 1.88 2.22 -2.66 -2.52 -2.81 -2.65 0.71", "95 (In3Zn) 2.01 2.26 -2.71 -2.65 -2.80 -2.69 0.31", "96 (In3Zn) 1.99 2.24 1.76 1.67 1.90 1.78 0.66", "97 (In3) 2.08 2.17 5.22 4.87 5.48 5.21 0.54", "98 (In2Ga) 1.80 2.16 4.75 4.31 5.05 4.76 0.57", "99 (In3) 2.05 2.16 4.66 4.34 4.91 4.64 0.58", "100 (In4) 2.11 2.21 1.82 1.73 1.91 1.80 0.87", "101 (In4) 2.15 2.20 1.48 1.41 1.58 1.48 0.42", "102 (In3Zn) 2.06 2.22 -2.27 -2.23 -2.34 -2.26 0.59", "103 (In2Ga) 1.83 2.14 5.30 4.93 5.54 5.30 0.72", "104 (In4) 2.05 2.30 1.83 1.72 1.93 1.81 0.58", "105 (In4) 2.15 2.32 4.63 4.29 4.89 4.62 0.13", "106 (In3) 2.04 2.10 4.52 4.15 4.79 4.52 0.31", "107 (In3Zn) 1.95 2.38 2.47 2.33 2.63 2.46 0.55", "108 (In3Zn) 1.99 2.23 -2.81 -2.75 -2.96 -2.80 0.74", "109 (In2Zn) 1.94 2.14 4.07 3.68 4.37 4.07 0.42", "110 (In3) 2.08 2.11 4.84 4.48 5.08 4.83 0.30", "111 (In4) 2.09 2.22 -2.09 -2.04 -2.17 -2.08 0.80", "112 (In2Ga) 1.85 2.15 4.61 4.17 4.92 4.61 0.70", "113 (In3Ga) 2.09 2.24 2.02 1.93 2.15 2.02 0.92", "114 (In2Ga) 1.86 2.32 4.75 4.38 5.01 4.77 0.49", "115 (In4) 2.11 2.30 -2.25 -2.06 -2.41 -2.23 0.16", "116 (In4) 2.17 2.36 2.44 2.30 2.57 2.45 0.68", "117 (In3) 2.01 2.14 3.79 3.40 4.05 3.80 0.35", "118 (In2Ga) 1.81 2.20 4.51 4.02 4.83 4.52 0.44", "119 (In4) 2.09 2.29 2.19 1.99 2.33 2.18 0.62", "120 (In3Ga) 1.85 2.23 2.08 1.96 2.17 2.08 0.69", "121 (In3) 2.04 2.17 5.01 4.78 5.18 5.00 0.34", "122 (In3Zn) 1.99 2.63 3.50 3.27 3.68 3.48 0.66", "123 (In4) 2.15 2.33 -2.19 -2.15 -2.26 -2.18 0.23", "124 (In3) 1.99 2.16 4.32 3.93 4.58 4.32 0.93", "125 (In2Zn2) 1.98 2.14 -1.79 -1.74 -1.82 -1.76 0.70", "126 (In4) 2.12 2.40 2.41 2.25 2.55 2.40 0.61", "127 (In3Zn) 2.04 2.24 -1.87 -1.76 1.98 -1.84 0.93", "128 (In4) 2.12 2.30 1.35 1.24 1.45 1.34 0.88", "129 (InGa2) 1.84 2.15 5.23 4.91 5.46 5.23 0.47", "130 (In2Ga) 1.87 2.31 4.97 4.64 5.23 4.98 0.50", "131 (In4) 2.09 2.38 -1.39 -1.31 -1.46 -1.39 0.75", "132 (In2Ga) 1.87 2.21 5.99 5.67 6.22 6.00 0.61", "133 (In4) 2.15 2.26 2.15 2.03 2.26 2.14 0.68", "134 (In3Zn) 2.02 2.19 -2.46 -2.33 -2.61 -2.46 0.60", "135 (In3Zn) 1.97 2.36 -1.35 -1.37 1.27 -1.33 0.91", "136 (InGaZn) 1.85 2.06 5.50 5.22 5.69 5.49 0.25", "137 (In2Ga) 1.88 2.40 3.64 3.32 3.88 3.64 0.55", "138 (In3Ga) 1.88 2.23 -2.94 -2.83 -3.04 -2.95 0.21", "139 (In3Zn) 2.09 2.31 3.22 3.04 3.43 3.23 0.06", "140 (In4) 2.13 2.39 1.14 1.12 1.15 1.11 0.83", "141 (In4) 2.11 2.35 2.46 2.30 2.63 2.47 0.31", "142 (In3) 2.01 2.22 3.81 3.50 4.00 3.80 0.72", "143 (In4) 2.12 2.52 1.23 1.10 1.32 1.21 0.22", "144 (In3Zn) 2.08 2.21 2.75 2.54 2.93 2.76 0.60", "145 (In2GaZn) 1.87 2.43 2.01 1.84 2.16 2.02 0.63", "146 (In4) 2.08 2.24 -3.35 -3.17 -3.50 -3.31 0.04", "147 (In2GaZn) 1.88 2.15 2.40 2.25 2.57 2.39 0.50", "148 (In3) 2.02 2.09 4.84 4.48 5.09 4.83 0.30", "149 (In3) 2.10 2.13 3.34 3.10 3.58 3.33 0.75", "150 (In3Zn) 1.92 2.20 -2.23 -2.16 -2.22 -2.20 0.73", "151 (In2Zn) 1.93 2.08 4.77 4.27 5.08 4.76 0.69", "152 (In3Ga) 1.87 2.49 2.97 2.80 3.11 2.95 0.27", "153 (In4) 2.14 2.28 -2.30 -2.16 -2.43 -2.27 0.39", "154 (In2Ga) 1.84 2.26 5.41 5.06 5.66 5.42 0.13", "155 (In3) 2.19 2.25 4.57 4.22 4.88 4.57 0.11", "156 (In4) 2.21 2.23 2.56 2.45 2.69 2.57 0.70", "157 (In2Ga) 1.88 2.07 6.28 5.85 6.51 6.25 0.33", "158 (In3Zn) 1.92 2.19 2.54 2.43 2.63 2.53 0.90", "159 (In4) 2.08 2.29 2.84 2.75 2.91 2.81 0.67", "160 (In4) 2.19 2.25 -1.93 -1.80 -2.09 -1.91 0.68", "161 (In2Ga) 1.80 2.22 3.38 -3.13 3.54 3.39 0.96", "162 (In3) 2.10 2.20 5.23 4.88 5.50 5.22 0.61", "163 (In3Zn) 2.01 2.43 1.97 1.75 2.14 1.95 0.68", "164 (In4) 2.13 2.24 -0.89 -0.87 -0.95 -0.89 0.64", "165 (In4) 2.16 2.22 2.38 2.15 2.59 2.38 0.60", "166 (In4) 2.12 2.26 1.44 1.36 1.50 1.42 0.54", "167 (In2Ga) 1.81 2.16 4.12 3.77 4.32 4.12 0.49", "168 (In2Zn) 1.91 2.04 4.57 4.06 4.86 4.55 0.89", "169 (In3) 2.12 2.15 5.20 4.74 5.55 5.19 0.01", "170 (In3) 2.08 2.25 3.75 3.47 3.96 3.73 0.09", "171 (In4) 2.04 2.56 3.98 3.69 4.20 3.98 0.33", "172 (In4) 2.10 2.45 2.51 2.31 2.66 2.50 0.47", "173 (In3) 2.04 2.10 6.56 6.11 6.89 6.55 0.41", "174 (In3) 2.04 2.06 3.97 3.63 4.20 3.96 0.68", "175 (In4) 2.09 2.27 -1.69 -1.58 -1.80 -1.69 0.51", "176 (In4) 2.07 2.41 -1.55 -1.56 -1.56 -1.52 0.85"], "mean_size_of_C_Q_MHz": {"all": {"r²SCAN": 3.16, "LAK": 2.94, "HSE06": 3.32, "semicore r²SCAN": 3.15}, "the 40 with 3 metals": {"r²SCAN": 4.71, "LAK": 4.34, "HSE06": 4.96, "semicore r²SCAN": 4.7}, "the 65 with 4 metals": {"r²SCAN": 2.2, "LAK": 2.08, "HSE06": 2.32, "semicore r²SCAN": 2.19}}}, "run_times": ["r²SCAN ground state, with core levels and field gradients, in VASP (177 atoms): 661 s on 16 vCPUs (Intel Xeon).", "LAK ground state, with core levels and field gradients, in VASP (177 atoms): 1,038 s on 16 vCPUs (AMD EPYC).", "HSE06 ground state, with core levels and field gradients, in VASP (177 atoms): 3,373 s on 16 vCPUs (AMD EPYC).", "semicore r²SCAN ground state, with core levels and field gradients, in VASP (177 atoms): 3,538 s on 16 vCPUs (AMD EPYC)."]}